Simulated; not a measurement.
{"formula": "TaNiPtZn", "space_group": "F-43m", "property": "Bader charges", "method": {"name": "r²SCAN, with Bader's analysis of the density", "program": "our DFT code", "known_error": "In our tests on over 100 crystals, our DFT code's and VASP's mean charges of an element differed by 0.01 e in the median, and by about 0.3 e at most, in perchlorates, where our DFT code's match a calculation with all the electrons."}, "notes": ["A Bader charge is not an oxidation state: in a salt it's usually smaller, and in an alloy it also counts how the atoms share the space.", "Our own script averages the atoms' charges, and gives any maximum of the density on a bond between two like atoms of a non-metal or metalloid to those atoms.", "Electrons between the atoms, as in an electride, count as an atom's unless the density has a maximum there.", "The values leave out spin–orbit coupling."], "structure": {"cell": {"a": 6.127}, "sites": [["Ta", "4a", 0, 0, 0], ["Ni", "4c", 0.25, 0.25, 0.25], ["Pt", "4d", 0.75, 0.75, 0.75], ["Zn", "4b", 0.5, 0.5, 0.5]], "relaxed_in": "r²SCAN", "starting_structure": "a calculated one from the Open Quantum Materials Database"}, "values": {"mean_charges_e": {"Ta": 1.52, "Ni": -0.39, "Pt": -1.47, "Zn": 0.33}, "mean_basin_volumes_Å3": {"Ta": 13.0, "Ni": 13.0, "Pt": 20.1, "Zn": 11.4}}, "ground_state": {"method": "r²SCAN", "program": "our DFT code", "energy_above_hull_meV_per_atom": 88, "magnetic_order": "none"}, "run_times": {"this_property": ["Our DFT code, r²SCAN single point with Bader charges (4 atoms, 15×15×15 k-mesh): 11 s on 4 vCPUs (AMD EPYC)."]}}